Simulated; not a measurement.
{"formula": "Ca3RhSi3", "space_group": "Cmcm", "property": "orbital make-up of the electronic states", "method": {"name": "r²SCAN, with Löwdin's projections of the states", "program": "our DFT code", "known_error": "In our tests on 61 crystals, our DFT code and VASP agreed within 0.05 eV on a centre and 1 point on a share nine times in ten, but another choice of orbitals often changes a share by 10 to 60% of itself, and typically moves a centre by 0.1 eV, or by 0.3 for an early metal's d and 0.7 for a metal's p."}, "notes": ["Our DFT code projects the states on free atoms' orbitals, made orthogonal by Löwdin's method, and our own script averages over energy, so counts and shares are approximate.", "A shell's centre is the mean energy of the middle 80% of its filled states, over all its element's atoms, and its marks are the means around their 10% and 90% points. Its count includes its share of the bonds, so a formally empty shell has one too.", "Energies are from the Fermi level, and states are counted down to −12 eV, or −17 for Si 3p. A shell may have gaps between its marks, so its centre is a mean and needn't be a level. Weight in a distant band can pull a mark far out, and the centre too.", "Densities of states are of both spins, and are converged to about 5%, except beside narrow peaks and in dips. Those at the Fermi level are averaged over about 0.1 eV, so beside a steep edge they take in its tail.", "The rest of the states lies in shells that aren't named, such as most elements' outer s, or in no orbital, as between the atoms. Most metals' empty p shells aren't projected on, so their neighbours' counts and shares take in part of that weight.", "The empty d shell of Ca is projected on for the shares, and not for the counts.", "The d shell of Ca is wide enough to take in part of the neighbours' states, so its weight at the Fermi level can be too high."], "values": {"filled_shells": {"Rh 4d": {"electrons_per_atom": 8.6, "centre_eV": -2.42, "lower_mark_eV": -4.2, "upper_mark_eV": -1.2}, "Si 3p": {"electrons_per_atom": 3.5, "centre_eV": -2.49, "lower_mark_eV": -5.9, "upper_mark_eV": -0.5}}, "states_at_the_fermi_level_per_eV_per_atom": 0.47, "mean_states_per_eV_per_atom_in_ranges_from_the_fermi_level": {"−1.5 to 0 eV": 0.57, "−0.3 to 0 eV": 0.48, "0 to 0.3 eV": 0.38, "0 to 1.5 eV": 0.43}, "shares_at_the_fermi_level_percent": {"Si 3p": 42, "Ca 3d": 27, "Rh 4d": 21, "the rest": 10}, "states_at_the_fermi_level_per_eV_per_atom_of_its_element": {"Ca 3d": 0.3, "Rh 4d": 0.68, "Si 3p": 0.46}}, "structure": {"cell": {"a": 4.191, "b": 10.669, "c": 13.146}, "sites": [["Ca", "4c", 0, 0.0149, 0.25], ["Ca", "8f", 0, 0.2727, 0.603], ["Rh", "4a", 0, 0, 0], ["Si", "4c", 0, 0.3128, 0.25], ["Si", "8f", 0, 0.439, 0.0876]], "relaxed_in": "r²SCAN", "starting_structure": "a calculated one from the Alexandria database"}, "ground_state": {"method": "r²SCAN", "program": "our DFT code", "energy_above_hull_meV_per_atom": 82, "magnetic_order": "none"}, "notes_on_the_results": {"notes": ["Within 1.5 eV of the Fermi level the density of states, per eV and atom and averaged over about 0.1 eV, is highest (0.77) at −1.10 eV. Within 1.5 eV of the Fermi level it is lowest (0.26) at +0.35 eV."]}, "run_times": {"this_property": ["Our DFT code, r²SCAN single point with density of states, 2 runs (14 atoms, 243 k-points, 1,445-point k-mesh for the density of states): 29 to 34 s each on 16 vCPUs (AMD EPYC).", "Of these, the runs added for the analysis of the shells (methods run: r²SCAN) used 7.7 vCPU-minutes.", "Of these, the runs added for the analysis of the Fermi level (methods run: r²SCAN) used 9.1 vCPU-minutes.", "A calculation may also rest on runs that weren't added for it."]}}